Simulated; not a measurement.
{"formula": "MgCoRu2C", "space_group": "P4/mmm", "property": "magnetic moments under pressure", "method": {"name": "r²SCAN, from cells of slightly less and more volume with the shape and atoms relaxed, at 0 K", "program": "dft", "known_error": "In our tests of r²SCAN on three strongly magnetic metals, the net moment's fall with pressure was within 12% of the measured one in two of them, but three times too small in YFe₂, and in 29 crystals whose d ln m/d ln V was 1 or more, another meta-GGA found no magnetic order in half, and typically differed by a factor of two in the rest."}, "notes": ["The remaining notes are on the crystal's structure and ground state.", "r²SCAN puts the magnetic metals Cr, Fe and Co too low in energy beside many of their compounds, so one that has been made can seem unstable, most of all where that element is among its competing phases.", "r²SCAN can give a metal moments that are too large, or that the real one lacks, and can choose the wrong order."], "values": {"log_moment_slope_with_log_volume": 2.02, "hydrostatic_bulk_modulus_GPa": 203}, "structure": {"cell": {"a": 4.042, "c": 3.793}, "sites": [["Mg", "1a", 0, 0, 0], ["Co", "1c", 0.5, 0.5, 0], ["Ru", "2e", 0, 0.5, 0.5], ["C", "1d", 0.5, 0.5, 0.5]], "relaxed_in": "r²SCAN", "starting_structure": "a calculated one from the Alexandria database"}, "ground_state": {"method": "r²SCAN", "program": "dft", "energy_above_hull_meV_per_atom": 92, "magnetic_order": "antiferromagnetic"}, "notes_on_the_results": {"notes": ["With 2% less and more volume (steps of 0.02 in ln V), and the shape and atoms relaxed, in the same magnetic order, the pressure changes by +4.24 and −3.87 GPa, which is a bulk modulus of 203 GPa. Each 1% of volume changes a by 0.27% and c by 0.46%.", "The integral of the spin density's size, which is 0.37 μB per atom, changes by −4.20% when squeezed and by +3.89% when stretched, so d ln m/d ln V is 2.02."]}, "run_times": {"this_property": ["r²SCAN relaxation in a fixed cell, 5 runs (10 atoms, 648 k-points, spin-polarised, 1 step): 19 to 28 s each on 16 vCPUs (Intel Xeon), summing to 1.9 min."]}}